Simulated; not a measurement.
{"formula": "Cu2CdSiTe2S2", "space_group": "C2", "property": "piezoelectric response", "method": {"name": "r²SCAN, from the Berry phases and stresses of strained cells, the Born charges and the vibrations at Γ, at 0 K", "program": "dft", "known_error": "In our tests of r²SCAN on three crystals like wurtzite, d₃₃ was 2 to 20% from the measured one, and a soft crystal's coefficients, or those whose electrons' and atoms' parts largely cancel, can be much further off."}, "notes": ["The coefficients are the independent ones of one domain, in Voigt's notation, with x along a and y in the plane of a and b. e is for a held strain, and d for a free crystal. Both change sign in the inverted crystal.", "The values leave out spin–orbit coupling.", "The remaining notes are on the crystal's structure and ground state.", "r²SCAN puts Cu's and Ag's filled d levels too high, so such a compound's gap is typically 0.6 to 1.1 eV too narrow, and can close."], "caution": "Some of these results are doubtful; see the notes after them.", "structure": {"cell": {"a": 12.281, "b": 5.805, "c": 5.792, "beta": 115.89}, "sites": [["Cu", "4c", 0.25, 0, 0.3014], ["Cd", "2a", 0, 0.4802, 0], ["Si", "2b", 0, 0.0436, 0.5], ["Te", "4c", 0.1387, 0.7884, 0.8628], ["S", "4c", 0.126, 0.2372, 0.4034]], "relaxed_in": "r²SCAN", "starting_structure": "a calculated one from the Open Quantum Materials Database"}, "values": {"largest_longitudinal_e_C_per_m2": 0.2, "largest_longitudinal_d_pC_per_N": 2.4, "largest_shear_d_pC_per_N": 4.8, "size_of_hydrostatic_d_pC_per_N": 1.3, "largest_longitudinal_g_mV_m_per_N": 24.0, "largest_thickness_coupling_k2_percent": 0.4, "largest_shear_thickness_coupling_k2_percent": 0.6, "largest_clamped_film_e31f_C_per_m2": 0.19, "largest_harvesting_figure_GPa": 0.37, "e_C_per_m2": {"e14": 0.04, "e16": 0.12, "e21": 0.19, "e22": 0.12, "e23": -0.05, "e25": -0.04, "e34": -0.09, "e36": -0.1}, "d_pC_per_N": {"d14": 1.0, "d16": 3.2, "d21": 2.1, "d22": 1.4, "d23": -2.3, "d25": 0.1, "d34": -2.4, "d36": -2.7}, "elastic_constants_GPa": {"C11": 98.3, "C12": 53.3, "C13": 41.5, "C22": 89.7, "C23": 55.7, "C33": 98.0, "C44": 36.4, "C55": 24.5, "C66": 37.6, "C15": -12.3, "C25": 1.8, "C35": 7.9, "C46": 1.2}}, "ground_state": {"method": "r²SCAN", "program": "dft", "energy_above_hull_meV_per_atom": 58, "magnetic_order": "none"}, "notes_on_the_results": {"notes": ["The longitudinal e is largest in size along (x, y, z) = (−0.73, 0.67, 0.11), at +0.20 C/m². Of that, −0.62 comes from the electrons with the atoms held, and +0.82 from the atoms' shifts.", "A plate's most nearly longitudinal thickness vibration has a coupling k² of up to 0.4%, with the plate's normal along (x, y, z) = (−0.70, −0.70, 0.10). Along it, the static permittivity with the cell held is 11.4, and the stiffness against stretching is 112 GPa. A shear thickness vibration's k² is up to 0.6%, with the normal along (x, y, z) = (−0.40, 0.71, 0.58). Its motion is along (x, y, z) = (0.87, 0.14, 0.48), with an e of 0.15 C/m² in size and a stiffness at zero field of 36.9 GPa. The static permittivity along that normal is 11.5.", "In a film that its substrate holds in the plane, the transverse coefficient e₃₁,f, which is the charge on its faces for a stretch in the plane, is up to 0.19 C/m² in size, with the film's normal along (x, y, z) = (−0.51, 0.19, 0.84). With that normal, e₃₁,f is +0.19 C/m² for a stretch along (x, y, z) = (−0.53, 0.70, −0.48), against −0.15 for one across that. Of the +0.19, −0.51 comes from the electrons with the atoms held, and +0.70 from the atoms' shifts. The harvesting figure e₃₁,f²/ε is up to 0.37 GPa, with the normal along (x, y, z) = (−0.52, 0.18, 0.84), where the film's relative permittivity is 11.4.", "In size, the largest longitudinal d is 2.4 pC/N, along (x, y, z) = (0.74, 0.67, −0.06). The largest voltage coefficient g of a plate with electrodes on its faces, which is d over the free crystal's permittivity, both along its normal, is 24.0 mV m/N, along (x, y, z) = (0.75, 0.66, −0.06). The largest shear coefficient of any cut is 4.8 pC/N in size, with the field along (x, y, z) = (−0.60, 0.00, 0.80), and the shear in the plane normal to the field. The hydrostatic coefficient, which is the polarisation that an equal pressure on all sides gives, is 1.3 pC/N in size. For a field along the polar axis, in whichever sense gives the larger result, the least of the three principal strain coefficients is −2.1 pC/N.", "The electrons' and the atoms' parts largely cancel, so e and the figures that follow from it are rough."]}, "run_times": {"this_property": ["r²SCAN DFPT Γ-point phonons, permittivity and Born charges with their ground state (8 atoms, 135 k-points, 476-point k-mesh for the density and further k-points of its own for the field's response): 2.2 min on 16 vCPUs (AMD EPYC).", "r²SCAN single point with Berry-phase polarisation, 9 runs (8 atoms, 8×8×8 k-mesh): 38 to 82 s each on 16 vCPUs (AMD EPYC), summing to 9.1 min.", "Together these used 3.0 vCPU-hours."]}}